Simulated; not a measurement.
{"formula": "SrB5O7F3", "space_group": "Cmc2_1", "property": "Bader charges", "method": {"name": "r²SCAN, with Bader's analysis of the density", "program": "our DFT code", "known_error": "In our tests on over 100 crystals, our DFT code's and VASP's mean charges of an element differed by 0.01 e in the median, and by about 0.3 e at most, in perchlorates, where our DFT code's match a calculation with all the electrons."}, "notes": ["A Bader charge is not an oxidation state: in a salt it's usually smaller, and in an alloy it also counts how the atoms share the space.", "Our own script averages the atoms' charges, and gives any maximum of the density on a bond between two like atoms of a non-metal or metalloid to those atoms.", "The remaining notes are on the crystal's structure and ground state.", "The gap in r²SCAN is typically 20 to 30% too narrow, by our tests."], "caution": "The crystal's structure or ground state is in some doubt; see the notes after the results.", "values": {"mean_charges_e": {"Sr": 1.73, "B": 2.45, "O": -1.63, "F": -0.86}, "mean_basin_volumes_Å3": {"Sr": 16.1, "B": 1.3, "O": 15.0, "F": 15.5}}, "structure": {"cell": {"a": 10.018, "b": 8.666, "c": 8.096}, "sites": [["Sr", "4a", 0, 0.2417, 0], ["B", "4a", 0, 0.1744, 0.3833], ["B", "8b", 0.1349, 0.3559, 0.5792], ["B", "8b", 0.2339, 0.2338, 0.3262], ["O", "4a", 0, 0.3082, 0.5037], ["O", "8b", 0.1145, 0.1765, 0.2761], ["O", "8b", 0.1493, 0.2881, 0.7417], ["O", "8b", 0.243, 0.3136, 0.471], ["F", "4a", 0, 0.0384, 0.481], ["F", "8b", 0.1316, 0.4806, 0.0928]], "relaxed_in": "r²SCAN", "starting_structure": "a calculated one from the Open Quantum Materials Database"}, "ground_state": {"method": "r²SCAN", "program": "our DFT code", "energy_above_hull_meV_per_atom": 0, "magnetic_order": "none"}, "notes_on_the_results": {"notes": ["The remaining notes are on the crystal's structure and ground state.", "The crystal's relaxation moved far from the starting structure."]}, "run_times": {"this_property": ["Our DFT code, r²SCAN single point with Bader charges (32 atoms, 128 k-points): 27 s on 16 vCPUs (AMD EPYC)."]}}